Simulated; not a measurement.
{"formula": "CuAlGeS4", "space_group": "I-4", "property": "refractive index and optical absorption", "method": {"name": "r²SCAN by independent particles, moved to HSE06's gap, without excitons, local fields, phonons or spin–orbit coupling", "program": "dft", "known_error": "In our tests on 54 crystals with direct gaps over 1.2 eV, it missed the refractive index measured below the gap by 3% on average, while Abbe numbers were about a quarter too high, and absorption near the edge was often only half the measured."}, "notes": ["The onsets share the error of HSE06's gap. In our tests on 80 compounds of Cu or Ag, HSE06 missed the measured gap by 0.35 eV on average, and was usually too narrow.", "Coordinates of k are in the reciprocal axes of the conventional cell.", "The remaining notes are on the crystal's structure and ground state.", "r²SCAN puts Cu's and Ag's filled d levels too high, so such a compound's gap is typically 0.6 to 1.1 eV too narrow, and can close."], "structure": {"cell": {"a": 5.338, "c": 10.031}, "sites": [["Cu", "2a", 0, 0, 0], ["Al", "2b", 0, 0, 0.5], ["Ge", "2c", 0, 0.5, 0.25], ["S", "8g", 0.2452, 0.2498, 0.3719]], "relaxed_in": "r²SCAN", "starting_structure": "a calculated one, made by putting other elements into a structure from the Materials Project or the Crystallography Open Database and relaxing it with the learned potential PET-OMat"}, "values": {"refractive_index_at_long_wavelengths": 2.41, "electronic_permittivity": 5.81, "refractive_index_at_589_nm": 2.55, "refractive_index_at_589_nm_by_polarisation": {"across c": 2.54, "along c": 2.56}, "birefringence_at_long_wavelengths": 0.01, "birefringence_at_589_nm": 0.026, "abbe_number": 13, "onset_of_direct_absorption_at_1_per_μm_eV": 3.22, "onset_above_band_gap_eV": 0.25, "onset_of_direct_absorption_at_10_per_μm_eV": 3.39, "direct_absorption_at_589_nm_per_μm": 0, "efficiency_of_an_ideal_solar_cell_0.5_μm_thick_by_direct_absorption_percent": 2.5}, "ground_state": {"method": "r²SCAN", "program": "dft", "energy_above_hull_meV_per_atom": 0, "magnetic_order": "none"}, "notes_on_the_results": {"notes": ["Every transition is moved up by 0.92 eV, which makes the least direct gap 3.18 eV, as in HSE06. The band gap in HSE06 is 2.97 eV, and without phonons nothing is absorbed between the two.", "The transition across r²SCAN's least direct gap, at the zone-boundary point k = (0.5, 0.5, 0), is weak: its Kane energy 2|p|²/m is 0.17 eV, as a mean over polarisations (0.25 across c and 0.00 along c). The first transition at that point whose mean Kane energy is 1 eV or more lies 1.74 eV higher.", "The polarisations' onsets lie close together: their spread, from where one reaches 1 per μm to where all do, is 0.01 eV.", "Up to 10 eV, the mean ε₂, smoothed, has peaks of 4.4 at 3.6 eV, 7.0 at 5.4 eV and 9.4 at 8.1 eV.", "Sunlight (AM1.5G) offers 2.0 mA/cm² above the band gap of 2.97 eV, of which a film 500 nm thick on a mirror, with no reflection at its front, absorbs 1.0 by direct transitions. With only the radiative loss of a perfect absorber with that gap, a film's efficiency would be 2.5%."]}, "run_times": {"this_property": ["HSE06 single point with band energies (7 atoms, 75 k-points, bands at 7 k-points): 13 s on 16 vCPUs (AMD EPYC).", "r²SCAN single point with independent-particle optics, 2 runs (7 atoms, 128 k-points): 19 s (1 k-point for the optics, 12 empty bands) and 94 s (28 empty bands) on 4 vCPUs (Intel Xeon).", "Together these used 11 vCPU-minutes."]}}